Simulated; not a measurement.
{"formula": "Rb3Bi2As", "space_group": "C2/c", "property": "electric field gradients and quadrupole couplings", "method": {"name": "r²SCAN+rVV10", "program": "dft", "known_error": "In our tests on 74 crystals, 83 quadrupole couplings of various elements lay typically 10% from the measured ones, and within 25% four times in five, though small ones can be far off."}, "notes": ["The gradients are for atoms at rest. Vzz is the tensor's principal value of largest size. A coupling is the size of eQVzz/h, for the isotope's tabulated quadrupole moment Q (Stone, IAEA, INDC(NDS)-0833, 2021, and for Bi arXiv:2503.19488). A site's number counts its element's sites in the structure's order. The gradients are calculated with harder PAW data than usual, which can change the gradients at elements other than Bi by about a tenth.", "Spin–orbit coupling is left out, which can move the gradients at and beside Bi. In our tests it moved some heavy elements' by next to nothing, and Bi's in Bi₂Se₃ by over half."], "caution": "Some of these results are doubtful; see the notes after them.", "structure": {"cell": {"a": 10.77, "b": 12.632, "c": 7.34, "beta": 96.5}, "sites": [["Rb", "4e", 0, 0.1084, 0.25], ["Rb", "8f", 0.1743, 0.3828, 0.0893], ["Bi", "8f", 0.1542, 0.3178, 0.5896], ["As", "4e", 0, 0.8216, 0.25]], "relaxed_in": "r²SCAN+rVV10", "starting_structure": "a calculated one from the Alexandria database"}, "values": {"sites": {"Rb1": {"Vzz_1e21_V_per_m2": -0.47, "asymmetry": 0.85, "isotope": "87Rb", "quadrupole_coupling_size_MHz": 1.53, "highest_NQR_line_MHz": 0.851}, "Rb2": {"Vzz_1e21_V_per_m2": 2.39, "asymmetry": 0.43, "isotope": "87Rb", "quadrupole_coupling_size_MHz": 7.71, "highest_NQR_line_MHz": 3.97}, "Bi": {"Vzz_1e21_V_per_m2": -96.6, "asymmetry": 0.73, "Vzz_axis": "at 90° to its shortest bond (to As)", "isotope": "209Bi", "quadrupole_coupling_size_MHz": 986, "highest_NQR_line_MHz": 157}, "As": {"Vzz_1e21_V_per_m2": -24.6, "asymmetry": 0.75, "isotope": "75As", "quadrupole_coupling_size_MHz": 185, "highest_NQR_line_MHz": 101}}}, "ground_state": {"method": "r²SCAN+rVV10", "program": "dft", "energy_above_hull_meV_per_atom": 50, "magnetic_order": "none"}, "notes_on_the_results": {"notes": ["By Löwdin's projections, Bi's p orbital along the axis of Vzz holds 1.65 electrons, and the two across it 1.05 each on average. These counts move charge from anions to cations, so they compare only between sites with like neighbours, and to about 0.03 electron. In our tests such counts followed large changes of a gradient, but not always those of about 10%.", "At Rb1, Rb2 and As, a coarser mesh of k-points may change the gradient by up to a quarter, or by 0.04 × 10²¹ V/m² where it is small.", "Where the asymmetry is near 1, Vzz's sign and axis say little."]}, "run_times": {"this_property": ["r²SCAN+rVV10 single point with electric field gradients, 2 runs (12 atoms, 800 eV cutoff): 39 s (200 k-points) and 45 s (420 k-points) on 16 vCPUs (AMD EPYC).", "r²SCAN+rVV10 single point (12 atoms, 200 k-points): 24 s on 16 vCPUs (Intel Xeon).", "Together these used 29 vCPU-minutes."]}}